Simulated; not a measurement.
{"formula": "ZrTi2Au", "space_group": "P4_2/mmc", "property": "orbital make-up of the electronic states", "method": {"name": "r²SCAN, with Löwdin's projections of the states", "program": "our DFT code", "known_error": "In our tests on 61 crystals, our DFT code and VASP agreed within 0.05 eV on a centre and 1 point on a share nine times in ten, but another choice of orbitals often changes a share by 10 to 60% of itself, and typically moves a centre by 0.1 eV, or by 0.3 for an early metal's d and 0.7 for a metal's p."}, "notes": ["Our DFT code projects the states on free atoms' orbitals, made orthogonal by Löwdin's method, and our own script averages over energy, so counts and shares are approximate.", "A shell's centre is the mean energy of the middle 80% of its filled states, over all its element's atoms, and its marks are the means around their 10% and 90% points. Its count includes its share of the bonds, so a formally empty shell has one too.", "Energies are from the Fermi level, and states are counted down to −12 eV, or −17 for Zr 4d and Ti 3d. A shell may have gaps between its marks, so its centre is a mean and needn't be a level. Weight in a distant band can pull a mark far out, and the centre too.", "Densities of states are of both spins, and are converged to about 5%, except beside narrow peaks and in dips. Those at the Fermi level are averaged over about 0.1 eV, so beside a steep edge they take in its tail.", "The rest of the states lies in shells that aren't named, such as most elements' outer s, or in no orbital, as between the atoms. Most metals' empty p shells aren't projected on, so their neighbours' counts and shares take in part of that weight.", "These states are calculated without spin–orbit coupling, which would split Au 5d."], "caution": "The crystal's structure or ground state is in some doubt; see the notes after the results.", "values": {"filled_shells": {"Zr 4d": {"electrons_per_atom": 3.3, "centre_eV": -1.65, "lower_mark_eV": -5.2, "upper_mark_eV": -0.4}, "Ti 3d": {"electrons_per_atom": 2.9, "centre_eV": -1.08, "lower_mark_eV": -3.9, "upper_mark_eV": -0.3}, "Au 5d": {"electrons_per_atom": 9.4, "centre_eV": -5.37, "lower_mark_eV": -5.7, "upper_mark_eV": -4.7}}, "states_at_the_fermi_level_per_eV_per_atom": 0.84, "mean_states_per_eV_per_atom_in_ranges_from_the_fermi_level": {"−1.5 to 0 eV": 1.31, "−0.3 to 0 eV": 0.91, "0 to 0.3 eV": 0.73, "0 to 1.5 eV": 1.09}, "shares_at_the_fermi_level_percent": {"Ti 3d": 63, "Zr 4d": 21, "Au 5d": 3, "the rest": 13}, "states_at_the_fermi_level_per_eV_per_atom_of_its_element": {"Zr 4d": 0.7, "Ti 3d": 1.06, "Au 5d": 0.096}}, "structure": {"cell": {"a": 5.239, "c": 5.274}, "sites": [["Zr", "2e", 0, 0, 0.25], ["Ti", "4k", 0.2564, 0.5, 0.5], ["Au", "2c", 0, 0.5, 0]], "relaxed_in": "r²SCAN", "starting_structure": "a calculated one from the Open Quantum Materials Database"}, "ground_state": {"method": "r²SCAN", "program": "our DFT code", "energy_above_hull_meV_per_atom": 52, "magnetic_order": "antiferromagnetic"}, "notes_on_the_results": {"notes": ["Within 1.5 eV of the Fermi level the density of states, per eV and atom and averaged over about 0.1 eV, is highest (1.85) at −0.75 eV. It stays above half of that from −1.43 to −0.23 eV. Within 1.5 eV of the Fermi level it is lowest (0.71) at +0.20 eV.", "The remaining notes are on the crystal's structure and ground state.", "DFT often gives a metal weak moments that the real one lacks, so this one's may not be real."]}, "run_times": {"this_property": ["Our DFT code, r²SCAN single point with density of states (16 atoms, 175 k-points, 1,053-point k-mesh for the density of states, spin-polarised): 56 s on 16 vCPUs (Intel Xeon)."]}}